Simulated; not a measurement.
{"formula": "CdSeO3", "space_group": "P2_1/c", "property": "effective masses", "method": {"name": "r²SCAN without spin–orbit coupling or phonons, as the bare bands' conductivity masses, averaged over each edge's carriers at 300 K", "program": "The DFT code and BoltzTraP2 26.3.1", "known_error": "We have no test on bands as narrow as its holes', whose masses depend strongly on the functional, and whose real carriers often hop as small polarons, while in our tests the electrons' masses of 12 semiconductors were 8% off HSE06's."}, "notes": ["A carrier's mass is the harmonic mean over directions.", "The distance to the next band is the least at one k-point, among the states within 0.1 eV of the edge.", "The remaining notes are on the crystal's structure and ground state.", "The gap in r²SCAN is typically 20 to 30% too narrow, by our tests."], "values": {"electron_mass_mₑ": 1.2, "electron_masses_by_direction_mₑ": {"at 4° from a": 0.67, "along b": 1.6, "at 4° from the normal to the ab plane": 3.3}, "electron_density_of_states_mass_mₑ": 1.9, "effective_density_of_conduction_states_at_300_K_per_cm3": 6.5e+19, "conduction_bottom_at": "Γ", "distance_to_the_next_conduction_band_eV": 0.04, "hole_mass_mₑ": 4.7, "hole_masses_by_direction_mₑ": {"at 18° from c": 3.2, "at 18° from the normal to the bc plane": 5.0, "along b": 8.0}, "hole_density_of_states_mass_mₑ": 4.6, "effective_density_of_valence_states_at_300_K_per_cm3": 2.5e+20, "valence_top_at": "Γ", "distance_to_the_next_valence_band_eV": 0.0}, "structure": {"cell": {"a": 5.741, "b": 12.961, "c": 8.667, "beta": 101.62}, "sites": [["Cd", "4e", 0.1186, 0.2453, 0.1512], ["Cd", "4e", 0.3162, 0.5768, 0.1102], ["Se", "4e", 0.0823, 0.5245, 0.7333], ["Se", "4e", 0.475, 0.6698, 0.515], ["O", "4e", 0.04, 0.5956, 0.2729], ["O", "4e", 0.0964, 0.0784, 0.6522], ["O", "4e", 0.2619, 0.7361, 0.9924], ["O", "4e", 0.2697, 0.2373, 0.9168], ["O", "4e", 0.3412, 0.5182, 0.867], ["O", "4e", 0.4668, 0.1529, 0.1683]], "relaxed_in": "r²SCAN", "starting_structure": "a measured one from the Crystallography Open Database"}, "ground_state": {"method": "r²SCAN", "program": "dft", "energy_above_hull_meV_per_atom": 0, "magnetic_order": "none"}, "run_times": {"this_property": ["r²SCAN single point with band energies, 7 runs (40 atoms, 20 k-points): from 15 s (bands at 1 k-point) to 3.4 min (bands at 320 k-points) on 16 vCPUs, summing to 10 min.", "BoltzTraP2, band interpolation and Boltzmann transport (40 atoms, 14 bands, 441 irreducible k-points): 12 s on 4 vCPUs (AMD EPYC).", "Together these used 2.7 vCPU-hours."]}}